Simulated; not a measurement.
{"formula": "Rh2GeAs", "space_group": "Pmc2_1", "property": "plasma frequency and Fermi velocity", "method": {"name": "r²SCAN", "program": "The DFT code and BoltzTraP2 26.3.1", "known_error": "In our tests on 28 metals, its plasma frequencies missed the measured ones by 13% in the median and were mostly too high, most of all in the magnets Fe and FeSn, at 1.7 and 2.6 times the measured."}, "notes": ["BoltzTraP2 interpolated the bands from 275 irreducible k-points. The sums over the Fermi surface are at 300 K, without spin–orbit coupling. The plasma frequency is Drude's, unscreened. All electrons are taken to have one mean free path λ, which isn't calculated. Correlations that make electrons heavier are left out."], "values": {"plasma_frequency_eV": 3.63, "rms_fermi_velocity_1e5_m_per_s": 6.91, "resistivity_times_mean_free_path_1e-16_ohm_m2": 26.1, "lowest_plasma_frequency_eV": 2.73, "highest_plasma_frequency_eV": 4.74, "resistivity_times_mean_free_path_along_best_axis_1e-16_ohm_m2": 15.3, "resistivity_times_mean_free_path_along_worst_axis_1e-16_ohm_m2": 49.4}, "structure": {"cell": {"a": 3.578, "b": 6.174, "c": 5.553}, "sites": [["Rh", "2a", 0, 0.0481, 0.0008], ["Rh", "2b", 0.5, 0.4507, 0], ["Ge", "2a", 0, 0.3349, 0.3045], ["As", "2b", 0.5, 0.1715, 0.6893]], "relaxed_in": "r²SCAN", "starting_structure": "a calculated one from the Open Quantum Materials Database"}, "ground_state": {"method": "r²SCAN", "program": "dft", "energy_above_hull_meV_per_atom": 0, "magnetic_order": "none"}, "notes_on_the_results": {"notes": ["The plasma frequency is 4.74 eV along a, 3.10 along b and 2.73 along c, with a root mean square of 3.63. On their own k-mesh, these sums have 0.16 states per eV and atom at the Fermi level.", "The resistivity times λ is 15.3 × 10⁻¹⁶ Ω m² along a, 34.4 along b and 49.4 along c, with a harmonic mean of 26.1."]}, "run_times": {"this_property": ["r²SCAN single point with band energies (8 atoms, 360 k-points, bands at 117 k-points): 44 s on 4 vCPUs (Intel Xeon).", "r²SCAN single point with band energies, 2 runs (8 atoms, 360 k-points): 12 s (bands at 320 k-points) and 13 s (bands at 275 k-points) on 16 vCPUs (AMD EPYC).", "BoltzTraP2, band interpolation and Boltzmann transport, 2 runs (8 atoms): 4 s (3 bands, 117 irreducible k-points) and 5 s (4 bands, 275 irreducible k-points) on 4 vCPUs (Intel Xeon).", "Together these used 10 vCPU-minutes."]}}